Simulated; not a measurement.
{"formula": "C6H6Cl2FeN2S2", "space_group": "C2/c", "property": "refractive index and optical absorption", "method": {"name": "r²SCAN+rVV10 by independent particles, moved to HSE06's gap, without excitons, local fields, phonons or spin–orbit coupling", "program": "dft", "known_error": "We have no test on magnets, and in our tests on 54 other crystals with direct gaps over 1.2 eV, it missed the refractive index measured below the gap by 3% on average."}, "notes": ["The onsets share the error of HSE06's gap. In our tests on 44 magnetic insulators of 3d metals, HSE06 missed the measured gap, mostly an edge of absorption, by 0.7 eV on average, and was usually too wide.", "The remaining notes are on the crystal's structure and ground state.", "Without a U, the gap in r²SCAN+rVV10 of a compound with moments on an open d shell can be several times too narrow.", "r²SCAN+rVV10 can choose the wrong magnetic order, or give one to a crystal that really has none."], "caution": "Some of these results are doubtful; see the notes after them.", "values": {"refractive_index_at_long_wavelengths": 1.84, "electronic_permittivity": 3.4, "refractive_index_at_589_nm": 1.89, "refractive_index_at_589_nm_by_polarisation": {"along b": 1.72, "at 40° from a": 1.88, "at 34° from c": 2.05}, "birefringence_at_long_wavelengths": 0.29, "birefringence_at_589_nm": 0.333, "abbe_number": 24, "onset_of_direct_absorption_at_1_per_μm_eV": 3.13, "onset_above_band_gap_eV": 0.12, "onset_of_direct_absorption_at_10_per_μm_eV": 3.59, "direct_absorption_at_589_nm_per_μm": 0, "efficiency_of_an_ideal_solar_cell_0.5_μm_thick_by_direct_absorption_percent": 2.2}, "structure": {"cell": {"a": 17.632, "b": 3.615, "c": 14.731, "beta": 95.48}, "sites": [["Fe", "4e", 0, 0.0394, 0.25], ["C", "8f", 0.0854, 0.1281, 0.0789], ["C", "8f", 0.1652, 0.0657, 0.6942], ["C", "8f", 0.2143, 0.0572, 0.6283], ["N", "8f", 0.092, 0.0394, 0.1659], ["H", "8f", 0.0331, 0.2259, 0.0428], ["H", "8f", 0.1788, 0.1486, 0.7643], ["H", "8f", 0.2257, 0.376, 0.3662], ["S", "8f", 0.1674, 0.0855, 0.0275], ["Cl", "8f", 0.064, 0.4632, 0.8468]], "relaxed_in": "r²SCAN+rVV10", "starting_structure": "a measured one from the Crystallography Open Database"}, "ground_state": {"method": "r²SCAN+rVV10", "program": "dft", "energy_above_hull_meV_per_atom": 281, "magnetic_order": "antiferromagnetic"}, "notes_on_the_results": {"notes": ["Every transition is moved up by 1.94 eV, which makes the least direct gap 3.01 eV, as in HSE06. That is also its band gap.", "The transition across r²SCAN+rVV10's least direct gap is forbidden or nearly so: its Kane energy 2|p|²/m is under 0.01 eV. No transition at that point up to 3.0 eV higher has a mean Kane energy of 1 eV.", "Some polarisation reaches 1 per μm at 3.01 eV, and each has done so by 4.79 eV. But they don't all reach it at once until 4.96 eV.", "Up to 10 eV, the mean ε₂, smoothed, has 7 peaks, of which the lowest in energy and the most prominent are 0.80 at 3.7 eV, 3.9 at 6.6 eV, 3.2 at 7.3 eV and 4.3 at 8.3 eV.", "Sunlight (AM1.5G) offers 1.8 mA/cm² above the band gap of 3.00 eV, of which a film 500 nm thick on a mirror, with no reflection at its front, absorbs 0.9. With only the radiative loss of a perfect absorber with that gap, a film's efficiency would be 2.2%. That is as uncertain as the absorption near the edge.", "The shift exceeds the gap that it corrects, so the strength of the absorption near the edge is uncertain. Where that absorption is strong, the index is uncertain too, even at long wavelengths. In a magnet one shift for all transitions is crude, and those within an ion's own shell, which colour many such crystals, are missing. Local fields would lower the index and the absorption most for light polarised perpendicular to its chains.", "The remaining notes are on the crystal's structure and ground state.", "Its volume ends 5% smaller than in the measured structure from which it began. The calculation leaves out thermal and zero-point expansion."]}, "run_times": {"this_property": ["HSE06 single point with band energies (76 atoms, 9 k-points, bands at 7 k-points, spin-polarised): 4.6 min on 32 vCPUs (AMD EPYC).", "r²SCAN+rVV10 single point with independent-particle optics, 2 runs (76 atoms, 48 k-points, spin-polarised): 6.2 min (1 k-point for the optics, 114 empty bands) and 1.8 h (228 empty bands) on 16 vCPUs (AMD EPYC).", "Together these used 33 vCPU-hours."]}}